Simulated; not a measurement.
{"formula": "CsUF5", "space_group": "Imma", "property": "orbital make-up of the electronic states", "method": {"name": "r²SCAN+U (U = 1 eV on uranium), with Löwdin's projections of the states", "program": "dft", "known_error": "We haven't tested it with a U on an f shell, and without a U another choice of orbitals often changes a share by 10 to 60% of itself, and typically moves a centre by 0.1 eV, or by 0.3 for an early metal's d and 0.7 for a metal's p."}, "notes": ["The DFT code projects the states on free atoms' orbitals, made orthogonal by Löwdin's method, and our own script averages over energy, so counts and shares are approximate.", "A shell's centre is the mean energy of the middle 80% of its filled states, over all its element's atoms, and its marks are the means around their 10% and 90% points. Its count includes its share of the bonds, so a formally empty shell has one too.", "What a shell has below the lowest energy that is counted, as in the 2s bands of N, O and F, is left out, so its count can be short.", "Energies are from the valence-band top, and states are counted down to −12 eV, or −17 for Cs 5p. A shell may have gaps between its marks, so its centre is a mean and needn't be a level. Weight in a distant band can pull a mark far out, and the centre too.", "The U lowers the filled states of the shell that it acts on and raises the empty ones, so these figures depend on its size.", "In reality the 5f states of U are much changed by spin–orbit coupling and by correlation, which are left out, so their figures are only a rough guide.", "The shares of the highest filled and the lowest empty state are means over any states that are degenerate with them. Those within 0.3 eV can differ, since a flatter band nearby can outweigh that state.", "The rest of the states lies in shells that aren't named, such as most elements' outer s, or in no orbital, as between the atoms. Most metals' empty p shells aren't projected on, so their neighbours' counts and shares take in part of that weight.", "The empty d shell of Cs isn't projected on, so the other atoms' shares take in part of that weight.", "The d shell of U is wide enough to take in part of the neighbours' states, so its weight in the filled states can be too high.", "These states are calculated without spin–orbit coupling, which would split Cs 5p.", "The remaining notes are on the crystal's structure and ground state.", "The ground state's moments on uranium are the spins alone, without the orbital moments that spin–orbit coupling brings. The real moments on uranium, and their order, may be quite different, or they may vanish.", "In our tests on UO₂, CeO₂ and CeF₃, the gap in r²SCAN+U was about 1 to 3 eV too narrow (against the measured gaps in Chen and Kaltsoyannis, J. Phys. Chem. C 126, 11426, 2022; Lukens et al., Chemical Science, 2023; and Itoh et al., Journal of Luminescence, 2009).", "With spin–orbit coupling a gap in r²SCAN+U is usually too narrow, so it needn't be nearer the real one than the gap without.", "r²SCAN+U can choose the wrong magnetic order, or give one to a crystal that really has none."], "caution": "The crystal's structure or ground state is in some doubt; see the notes after the results.", "values": {"filled_shells": {"Cs 5p": {"electrons_per_atom": 6.0, "centre_eV": -7.71, "lower_mark_eV": -7.8, "upper_mark_eV": -6.7}, "U 6d": {"electrons_per_atom": 1.1, "centre_eV": -5.61, "lower_mark_eV": -6.7, "upper_mark_eV": -4.7}, "U 5f": {"electrons_per_atom": 2.7, "centre_eV": -1.19, "lower_mark_eV": -5.0, "upper_mark_eV": 0.0}, "F 2p": {"electrons_per_atom": 5.5, "centre_eV": -4.91, "lower_mark_eV": -6.1, "upper_mark_eV": -4.0}}, "shares_within_0.3_eV_of_the_valence_band_top_percent": {"U 5f": 94, "F 2p": 5, "the rest": 1}, "shares_within_0.3_eV_of_the_conduction_band_bottom_percent": {"U 5f": 90, "F 2p": 8, "the rest": 2}, "shares_of_the_highest_filled_state_percent": {"U 5f": 93, "F 2p": 7, "the rest": 1}, "shares_of_the_lowest_empty_state_percent": {"U 5f": 94, "F 2p": 5, "the rest": 1}}, "structure": {"cell": {"a": 8.717, "b": 8.893, "c": 8.613}, "sites": [["Cs", "4e", 0, 0.25, 0.4752], ["U", "4a", 0, 0, 0], ["F", "4e", 0, 0.25, 0.0757], ["F", "8f", 0.2454, 0, 0], ["F", "8h", 0, 0.0517, 0.7586]], "relaxed_in": "r²SCAN+U (U = 1 eV on uranium)", "starting_structure": "a calculated one from the Alexandria database"}, "ground_state": {"method": "r²SCAN+U", "program": "dft", "energy_above_hull_meV_per_atom": 90, "magnetic_order": "antiferromagnetic", "kind_of_order_is_decided_in_this_method": false}, "notes_on_the_results": {"notes": ["The highest energy at which Cs 5p holds most of the states is −7.42 eV, and the next band begins 0.20 eV above that.", "The remaining notes are on the crystal's structure and ground state.", "The crystal lies 90 meV per atom above another structure of this formula, one built by analogy with a form of CsTbF₅, in space group Cmce.", "The magnetic order is undecided, since the lowest states are too close to rank with confidence.", "An order of the f orbitals strains the crystal by up to 0.2% and shifts atoms by up to 0.03 Å, which is averaged out in the structure that is given.", "The electrons with a U may settle in several states, and this is the lowest that a search found in this cell."]}, "run_times": {"this_property": ["r²SCAN+U single point with density of states (14 atoms, 4×4×4 k-mesh, 9×9×9 k-mesh for the density of states, spin-polarised): 3.1 min on 16 vCPUs (Intel Xeon)."]}}